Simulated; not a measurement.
{"formula": "ZnFeSnO4", "space_group": "Imma", "property": "magnetic ground state among collinear orders", "method": {"name": "r²SCAN+U (U = 2.5 eV on Fe)", "program": "dft", "known_error": "On oxides and halides with a U in our tests, it told rightly whether a magnet has a net moment or is an antiferromagnet in 158 of 184, missed measured ordered moments by 0.3 μB on average, and gave an order to 10 of 11 that really have none. Its competing phases and elements may have used one too. Put on one zero, their energies agreed within 0.13 meV per atom in nine of ten, but about one magnetic run in fifty ended in another state."}, "notes": ["The moments are spins alone, and a site's is that within a sphere whose radius is about 0.4 of its atom's shortest bond.", "The values with spin–orbit coupling rest on a further run, with no atom moved and the spins started along c. All the others leave it out.", "In our tests on oxides, the gap in r²SCAN with a U missed measured ones by 0.5 eV on average, and was about as often too wide as too narrow."], "caution": "Some of these results are doubtful; see the notes after them.", "values": {"magnetic_order": "antiferromagnetic", "kind_of_order_is_decided_in_this_method": true, "net_moment_μB_per_formula_unit": 0.0, "site_moments_μB": {"Fe": [3.47, -3.47]}, "with_spin_orbit": {"sizes_of_spin_moments_μB": {"Fe": 3.47}}, "without_it_on_the_same_k_points": {"sizes_of_spin_moments_μB": {"Fe": 3.47}}, "list_of_orders": [{"order": "the ground state's order (spins opposed in all of the Fe–Fe pairs at 2.99 Å, none at 5.40 Å and none at 6.27 Å)", "energy_meV_per_magnetic_atom": -11.8}, {"order": "spins opposed in all of the Fe–Fe pairs at 2.99 Å, half at 5.40 Å and all at 6.27 Å", "energy_meV_per_magnetic_atom": -10.7}, {"order": "spins opposed in all of the Fe–Fe pairs at 2.99 Å, all at 5.40 Å and none at 6.27 Å", "energy_meV_per_magnetic_atom": -8.5}, {"order": "spins opposed in half of the Fe–Fe pairs at 2.99 Å, half at 5.40 Å and all at 6.27 Å", "energy_meV_per_magnetic_atom": -7.9}, {"order": "parallel spins", "energy_meV_per_magnetic_atom": 0}]}, "structure": {"cell": {"a": 5.964, "b": 6.271, "c": 8.805}, "sites": [["Zn", "4e", 0, 0.25, 0.6419], ["Fe", "4c", 0.25, 0.25, 0.25], ["Sn", "4a", 0, 0, 0], ["O", "8h", 0, 0.0118, 0.232], ["O", "8i", 0.2343, 0.25, 0.0005]], "relaxed_in": "r²SCAN+U (U = 2.5 eV on Fe)", "starting_structure": "a calculated one from the Alexandria database"}, "ground_state": {"method": "r²SCAN+U", "program": "dft", "energy_above_hull_meV_per_atom": 1}, "notes_on_the_results": {"notes": ["By their coarse meshes of k-points, the list's energies can be several meV off.", "The lowest calculated mixture of competing phases rests on the fitted energy of Fe, with which that metal's compounds are usually off by 0.1 eV for each of its atoms, and seldom by over 0.3. Alloys and other metal-rich compounds of Fe are left out in r²SCAN+U, and one of them might lower the mixture.", "Spins are opposed in all of the Fe–Fe pairs at 2.98 Å. The spins form alternating (100) layers, 3.0 Å apart.", "This is the lowest state found from nine collinear starts. The list's distances and energies, per Fe, are from rougher runs with fewer k-points, on the structure relaxed from parallel spins. With the two compared states relaxed and with the full k-points, this state lies 12.0 meV per Fe below parallel spins. The list leaves out further states, from −7.0 up.", "The electrons with a U may settle in several states, and this is the lowest that a search found in this cell."]}}